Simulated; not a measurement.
{"formula": "PrRu4P12", "space_group": "Im-3", "property": "relaxed structure and ground state", "method": {"name": "PBE+D3", "program": "our DFT code", "in_general": "The crystal is relaxed with density functional theory in our DFT code, a plane-wave PAW code, using PBE+D3, with spin. That is PBE, a GGA functional, with the D3(BJ) correction for dispersion forces. DFT starts from a learned potential's guess (PET-MAD or PET-OMat) where that lies near the starting structure, and from the starting structure too where the guess goes far. A few collinear magnetic orders are tried wherever a moment survives, and the relaxation keeps the starting symmetry unless such an order lowers it. All this is at 0 K, for perfectly ordered crystals, without zero-point energy, spin–orbit coupling or a Hubbard U.", "caveats": ["Holding 4f in the core can leave false steps in formation energy against La and Lu, which keep it in the valence. We haven't measured them in PBE+D3. A frozen 4f shell overstates the lanthanides' contraction. In our r²SCAN tests against measured cells, insulators' volumes were typically 2% too large with Pr or Nd and 1 to 2% too small with Dy to Tm, against 0.5% too large with Y, La or Lu.", "Our PAW files hold the 4f electrons of Pr in the core, as those of a trivalent ion, so its 4f moments and levels are left out unless a method treats that shell by name."]}, "notes": ["Pr is calculated as trivalent, with its 4f electrons held in the core, so their moment and levels are left out. Its PAW file is pslibrary's, regenerated by Quantum ESPRESSO 7.5's atomic code with an added f projector that was set by agreement with VASP.", "Holding 4f in the core can leave false steps in formation energy against La and Lu, which keep it in the valence. We haven't measured them in PBE+D3. A frozen 4f shell overstates the lanthanides' contraction. In our r²SCAN tests against measured cells, insulators' volumes were typically 2% too large with Pr or Nd and 1 to 2% too small with Dy to Tm, against 0.5% too large with Y, La or Lu."], "values": {"volume_Å3_per_atom": 15.18, "density_g_per_cm3": 5.9, "formation_energy_eV_per_atom": -0.76, "band_gap_eV": 0.0, "magnetic_order_without_4f_moments": "none"}, "structure": {"cell": {"a": 8.021}, "sites": [["Pr", "2a", 0, 0, 0], ["Ru", "8c", 0.25, 0.25, 0.25], ["P", "24g", 0, 0.1441, 0.3581]], "relaxed_in": "PBE+D3", "starting_structure": "a calculated one from the Materials Project", "before_relaxation": {"space_group": "Im-3", "cell": {"a": 8.072}, "sites": [["Pr", "2a", 0, 0, 0], ["Ru", "8c", 0.25, 0.25, 0.25], ["P", "24g", 0, 0.1434, 0.3584]]}}, "notes_on_the_results": {"notes": ["Relaxed PrRu₄P₁₂: space group Im-3, 17 atoms in the primitive cell, 15.18 Å³ per atom, 5.90 g/cm³", "Neighbours: Pr has 12 P at 3.10 Å and 8 Ru at 3.47 Å. Ru has 6 P at 2.34 Å and 2 Pr at 3.47 Å [RuP₆ octahedron, angles 82 to 98°]. P has 2 P at 2.28 and 2.31 Å, 2 Ru at 2.34 Å and 1 Pr at 3.10 Å.", "Formation energy: −0.760 eV per atom, from double hcp Pr (space group P6_3/mmc), hcp Ru (space group P6_3/mmc) and black P (space group Cmce; measured enthalpies usually start from red P or else from white P, which lies higher).", "Magnetism: no moments survive from a start with parallel spins. Pr's 4f moment is left out, since its 4f electrons are held in the core.", "Band gap (PBE+D3): none, so it is a metal. The density of states at the Fermi level, averaged over about 0.1 eV, is 0.26 per eV per atom."]}, "run_times": {"this_calculation": ["The learned potential PET-OMat, first guess at the structure, which DFT may not use (17 atoms): 8 s on 4 vCPUs (AMD EPYC).", "Our DFT code, PBE+D3 single point, 4 runs (17 atoms): from 3 s (5×5×5 k-mesh, light settings) to 20 s (32 k-points, spin-polarised) on 4 vCPUs, summing to 34 s.", "Our DFT code, PBE+D3 relaxation (17 atoms, 6×6×6 k-mesh, 5 steps): 8 s on 16 vCPUs (AMD EPYC).", "Our DFT code, PBE+D3 single point with band energies (17 atoms, 6×6×6 k-mesh, bands at 57 k-points): 11 s on 4 vCPUs (AMD EPYC).", "s-dftd3, D3 dispersion energies at several volumes (17 atoms): 1 s on 4 vCPUs (AMD EPYC).", "Together these used 5.7 vCPU-minutes."]}}